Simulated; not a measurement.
{"formula": "BaRh6Sb4", "space_group": "P-6m2", "property": "relaxed structure and formation energy", "method": {"name": "r²SCAN", "program": "dft", "known_error": "On compounds other than oxides and halides in our tests, it missed measured formation enthalpies by 0.06 eV per atom and volumes by 1.6% on average. Its competing phases and elements may have used any of our builds. Put on one zero, their energies agreed within 0.13 meV per atom in nine of ten, but about one magnetic run in fifty ended in another state."}, "notes": ["A learned potential took the relaxation's first steps, and DFT finished it. No distortion of lower symmetry was looked for, except any that an order of spins or orbitals brings, so the crystal may be unstable against one.", "The values with spin–orbit coupling rest on a further run, with no atom moved. All the others leave it out.", "The hull is built from a list of measured and predicted phases of these elements, in the same method. Most of those were relaxed by a learned potential and then loosely by DFT, which in a few left the potential's cell as it was.", "In our tests the cohesive energies of 22 transition metals missed by 0.4 eV per atom on average, and a compound carries its elements' errors in proportion.", "The states at the Fermi level are averaged over about 0.1 eV.", "A label such as Rh1 counts that element's sites, in the structure's order.", "The formation energy is relative to bcc Ba, fcc Rh and rhombohedral Sb.", "Our list of phases has no other structure of this formula, so none was compared."], "structure": {"cell": {"a": 7.626, "c": 4.116}, "sites": [["Ba", "1a", 0, 0, 0], ["Rh", "3j", 0.5353, 0.4647, 0], ["Rh", "3k", 0.2055, 0.7945, 0.5], ["Sb", "1c", "1/3", "2/3", 0], ["Sb", "3k", 0.8058, 0.1942, 0.5]], "relaxed_in": "r²SCAN", "before_relaxation": {"source": "a calculated one, made by putting other elements into a structure from the Materials Project or the Crystallography Open Database and relaxing it with the learned potential PET-OMat", "space_group": "P-6m2", "cell": {"a": 7.665, "c": 4.16}, "sites": [["Ba", "1a", 0, 0, 0], ["Rh", "3j", 0.5352, 0.4648, 0], ["Rh", "3k", 0.2059, 0.7941, 0.5], ["Sb", "1c", "1/3", "2/3", 0], ["Sb", "3k", 0.8061, 0.1939, 0.5]]}}, "values": {"formation_energy_eV_per_atom": -0.562, "energy_above_hull_meV_per_atom": 25, "cohesive_energy_eV_per_atom": 4.64, "band_gap_eV": 0.0, "states_at_fermi_level_per_eV_per_atom": 0.55, "unenhanced_sommerfeld_coefficient_mJ_per_K2_per_mol_of_atoms": 1.31, "density_g_per_cm3": 9.95, "volume_Å3_per_atom": 18.85, "magnetic_order": "none", "formation_energy_with_spin_orbit_eV_per_atom": -0.555, "band_gap_with_spin_orbit_eV": 0.0, "states_at_fermi_level_with_spin_orbit_per_eV_per_atom": 0.56, "dimensions_of_bonding": 3, "is_polar": false, "nearest_neighbours_Å": {"Rh–Sb": 2.64, "Ba–Sb": 3.29}, "neighbours": {"Ba": "6 Sb at 3.29 Å and 6 Rh at 3.41 Å", "Rh1": "5 Sb (1 at 2.67 and 4 at 2.73 Å) and 6 Rh (2 at 3.01 and 4 at 3.11 Å)", "Rh2": "4 Sb (2 at 2.64 and 2 at 2.66 Å), 6 Rh (2 at 2.92 and 4 at 3.11 Å) and 2 Ba at 3.41 Å", "Sb1": "9 Rh (6 at 2.66 and 3 at 2.67 Å) [tricapped trigonal prism]", "Sb2": "6 Rh (2 at 2.64 and 4 at 2.73 Å), 2 Sb at 3.18 Å and 2 Ba at 3.29 Å"}, "lowest_mixture_of_other_formulas": [{"formula": "BaRh5Sb3", "space_group": "Cmcm", "share_of_atoms": 0.545, "formation_energy_eV_per_atom": -0.598, "structure_is_from": "Alexandria"}, {"formula": "Rh3Sb2", "space_group": "Cmcm", "share_of_atoms": 0.303, "formation_energy_eV_per_atom": -0.449, "structure_is_from": "our own calculations"}, {"formula": "BaRh2Sb2", "space_group": "C2/c", "share_of_atoms": 0.151, "formation_energy_eV_per_atom": -0.821, "structure_is_from": "our own calculations"}], "energy_above_that_mixture_meV_per_atom": 25}, "notes_on_the_results": {"notes": ["The relaxed crystal is itself among the listed phases, one from OQMD.", "No lower state came from starting with parallel or opposed spins."]}, "run_times": {"relaxation_and_ground_state": ["r²SCAN single point, 9 runs (11 atoms): from 14 s (324 k-points, light settings) to 26 s (225 k-points, spin-polarised, light settings) on 4 vCPUs (AMD EPYC), summing to 3.1 min.", "r²SCAN single point, 5 runs (spin-polarised, light settings): from 13 s (11 atoms, 225 k-points) to 26 s (22 atoms, 162 k-points) on 16 vCPUs, summing to 1.7 min.", "r²SCAN relaxation (11 atoms, 225 k-points, 5 steps): 9 s on 16 vCPUs (AMD EPYC).", "r²SCAN single point with band energies (11 atoms, 250 k-points, bands at 120 k-points): 18 s on 16 vCPUs (AMD EPYC).", "r²SCAN single point with density of states (11 atoms, 112 k-points, 896-point k-mesh for the density of states): 34 s on 4 vCPUs (AMD EPYC).", "r²SCAN+SOC single point with density of states (11 atoms, 112 k-points, 896-point k-mesh for the density of states): 38 s on 16 vCPUs (AMD EPYC).", "Together these used 59 vCPU-minutes."]}}